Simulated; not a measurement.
{"formula": "Na3UI2Br6", "space_group": "C2/m", "property": "magnetic ground state among collinear orders", "method": {"name": "r²SCAN+U (U = 1 eV on uranium)", "program": "dft", "known_error": "On oxides and halides of Ce and uranium we have tested it on only two measured magnets, which are too few to give its error."}, "notes": ["The moments are spins alone, and a site's is that within a sphere whose radius is about 0.4 of its atom's shortest bond.", "A label such as Br1 counts that element's sites, in the structure's order.", "The values with spin–orbit coupling rest on a further run, with no atom moved and the spins started along c. All the others leave it out. A small change in an actinide's spin doesn't show that the coupling matters little.", "The moments on uranium are the spins alone, without the orbital moment, which opposes the spin and is usually as large or larger. The real moments on uranium, and their order, may be quite different, or they may vanish.", "In our tests on UO₂, CeO₂ and CeF₃, the gap in r²SCAN+U was about 1 to 3 eV too narrow (against the measured gaps in Chen and Kaltsoyannis, J. Phys. Chem. C 126, 11426, 2022; Lukens et al., Chemical Science, 2023; and Itoh et al., Journal of Luminescence, 2009).", "With spin–orbit coupling a gap in r²SCAN+U is usually too narrow, so it needn't be nearer the real one than the gap without."], "caution": "Some of these results are doubtful; see the notes after them.", "structure": {"cell": {"a": 15.39, "b": 8.681, "c": 6.399, "beta": 90.92}, "sites": [["Na", "2a", 0, 0, 0], ["Na", "4f", 0.25, 0.25, 0.5], ["U", "2d", 0, 0.5, 0.5], ["I", "4i", 0.177, 0, 0.2119], ["Br", "4i", 0.3573, 0, 0.7417], ["Br", "8j", 0.0746, 0.2785, 0.7406]], "relaxed_in": "r²SCAN+U (U = 1 eV on uranium)", "starting_structure": "a calculated one from the Alexandria database"}, "values": {"magnetic_order": "ferromagnetic", "kind_of_order_is_decided_in_this_method": false, "net_moment_μB_per_formula_unit": 1.0, "magnetisation_T": 0.027, "site_moments_μB": {"U": 1.33, "Br1": -0.06, "Br2": -0.05}, "with_spin_orbit": {"sizes_of_spin_moments_μB": {"U": 1.21}, "net_spin_moment_μB_per_formula_unit": 0.95}, "without_it_on_the_same_k_points": {"sizes_of_spin_moments_μB": {"U": 1.33}, "net_spin_moment_μB_per_formula_unit": 1.0}, "list_of_orders": [{"order": "spins opposed in all of the U–U pairs at 6.40 Å, none at 8.68 Å and none at 8.83 Å", "energy_meV_per_magnetic_atom": -0.1}, {"order": "parallel spins", "energy_meV_per_magnetic_atom": 0}, {"order": "spins opposed in none of the U–U pairs at 6.40 Å, all at 8.68 Å and half at 8.83 Å", "energy_meV_per_magnetic_atom": 0.1}, {"order": "spins opposed in none of the U–U pairs at 6.40 Å, none at 8.68 Å and all at 8.83 Å", "energy_meV_per_magnetic_atom": 0.2}]}, "ground_state": {"method": "r²SCAN+U", "program": "dft", "energy_above_hull_meV_per_atom": 79}, "notes_on_the_results": {"notes": ["By their coarse meshes of k-points, the list's energies can be several meV off.", "The lowest orders that were compared lie within 1 meV per magnetic atom of each other, so in this method the crystal would order only below about 10 K, if at all, unless other pairs of spins couple more strongly.", "The magnetic order is undecided, since the lowest states are too close to rank with confidence. One of them has opposed spins and no net moment, and the values are for another.", "No state is clearly lower than this one, of those found from seven collinear starts. The list's distances and energies, per U, are from rougher runs with fewer k-points, on the structure relaxed from parallel spins. With the full k-points, and relaxed only where that promised a gain, the best other state lies 0.1 meV per U lower. That is so slight that parallel spins are shown by convention. The list leaves out further states, from +0.3 up.", "The electrons with a U may settle in several states, and this is the lowest that a search found in this cell."]}}